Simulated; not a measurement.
{"formula": "Ca2MnO4", "space_group": "Cmce", "property": "relaxed structure and formation energy", "method": {"name": "r²SCAN+U (U = 1.7 eV on Mn)", "program": "dft", "known_error": "On oxides and halides with a U in our tests, it missed measured formation enthalpies by 0.03 eV per atom and volumes by 1% on average. Its competing phases and elements may have used any of our builds. Put on one zero, their energies agreed within 0.13 meV per atom in nine of ten, but about one magnetic run in fifty ended in another state."}, "notes": ["A learned potential took the relaxation's first steps, and DFT finished it. No distortion of lower symmetry was looked for, except any that an order of spins or orbitals brings, so the crystal may be unstable against one.", "The hull is built from a list of measured and predicted phases of these elements, in the same method. Most of those were relaxed by a learned potential and then loosely by DFT, which in a few left the potential's cell as it was.", "The energies of the metals with a U, and of O₂, F₂ and Cl₂, each have a shift that is fitted to measured formation enthalpies.", "A label such as O1 counts that element's sites, in the structure's order.", "The formation energy is relative to fcc Ca, Mn's fitted energy and O₂'s fitted energy.", "In our tests on oxides, the gap in r²SCAN with a U missed measured ones by 0.5 eV on average, and was about as often too wide as too narrow.", "r²SCAN+U can choose the wrong magnetic order, or give one to a crystal that really has none."], "structure": {"cell": {"a": 12.068, "b": 5.169, "c": 5.169}, "sites": [["Ca", "8d", 0.3514, 0, 0], ["Mn", "4a", 0, 0, 0], ["O", "8d", 0.161, 0, 0], ["O", "8f", 0, 0.2053, 0.2947]], "relaxed_in": "r²SCAN+U (U = 1.7 eV on Mn)", "before_relaxation": {"source": "a calculated one from the Open Quantum Materials Database", "space_group": "Cmce", "cell": {"a": 12.128, "b": 5.179, "c": 5.189}, "sites": [["Ca", "8d", 0.35, 0, 0], ["Mn", "4a", 0, 0, 0], ["O", "8d", 0.1619, 0, 0], ["O", "8f", 0, 0.1951, 0.3045]]}}, "values": {"formation_energy_eV_per_atom": -2.784, "energy_above_hull_meV_per_atom": 0, "band_gap_eV": 1.6, "gap_is_direct": true, "least_direct_gap_eV": 1.6, "density_g_per_cm3": 4.1, "volume_Å3_per_atom": 11.52, "magnetic_order": "antiferromagnetic", "kind_of_order_is_decided_in_this_method": true, "net_moment_μB_per_formula_unit": 0.0, "dimensions_of_bonding": 3, "is_polar": false, "nearest_neighbours_Å": {"Mn–O": 1.86, "Ca–O": 2.3}, "neighbours": {"Ca": "7 O (1 at 2.30, 2 at 2.34 and 4 at 2.59 Å) [2 more O at 2.80 Å]", "Mn": "6 O (4 at 1.86 and 2 at 1.94 Å) [MnO₆ octahedron]", "O1": "1 Mn at 1.94 Å and 5 Ca (1 at 2.30 and 4 at 2.59 Å)", "O2": "2 Mn at 1.86 Å (160° apart) and 2 Ca at 2.34 Å"}, "shortest_distances_of_other_pairs_Å": {"Ca–Mn": 3.15, "Ca–Ca": 3.56, "Mn–Mn": 3.66}, "lowest_mixture_of_other_formulas": [{"formula": "Ca3Mn2O7", "space_group": "Cmc2_1", "share_of_atoms": 0.857, "formation_energy_eV_per_atom": -2.683, "structure_is_from": "the Materials Project"}, {"formula": "CaO", "space_group": "Fm-3m", "share_of_atoms": 0.143, "formation_energy_eV_per_atom": -3.293, "structure_is_from": "the Materials Project"}], "energy_above_that_mixture_meV_per_atom": -14}, "measured": ["Measured on Ca2MnO4 (K2NiF4 type, I4/mmm): density 4.067 g/cm³ (powder, 298 K, from measured lattice constants, X-ray density)."], "notes_on_the_results": {"notes": ["Through its 7 O, Ca shares edges with 9 Ca and 4 Mn, and corners with 4 Ca and 1 Mn. Through its 6 O, Mn shares edges with 8 Ca, and corners with 2 Ca and 4 Mn (Mn–O–Mn 160°).", "Another structure of this formula, one from the Materials Project in space group I4_1/acd, is level with the crystal, and has nearly the same volume.", "Occupations of the d shells' natural orbitals, out of 1 for each spin, with U = 1.7 eV on Mn: Mn, majority 0.99 × 3, 0.49, 0.44 and minority 0.33, 0.32, 0.16, 0.15 × 2.", "The band gap is direct, at the zone-boundary point k = (1, 0, 0). Here k is in the reciprocal axes of the conventional cell."]}, "run_times": {"relaxation_and_ground_state": ["The learned potential PET-OMat, first guess at the structure, which DFT may not use (14 atoms): 13 s on 4 vCPUs (AMD EPYC).", "r²SCAN+U single point, 11 runs (spin-polarised): from 10 s (14 atoms, 100 k-points, light settings) to 25 s (28 atoms, 45 k-points, light settings) on 4 vCPUs (AMD EPYC), summing to 2.8 min.", "r²SCAN+U single point, 4 runs (spin-polarised): from 12 s (28 atoms, 48 k-points, light settings) to 13 s (14 atoms, 216 k-points) on 16 vCPUs (AMD EPYC), summing to 51 s.", "r²SCAN+U relaxation, 2 runs (14 atoms, 75 k-points, spin-polarised, 6 steps): 11 to 14 s each on 16 vCPUs (AMD EPYC).", "r²SCAN+U single point (14 atoms, 75 k-points, light settings): 9 s on 4 vCPUs (AMD EPYC).", "r²SCAN+U single point (14 atoms, 75 k-points, light settings): 15 s on 16 vCPUs (AMD EPYC).", "r²SCAN+U single point with band energies, 2 runs (14 atoms, 216 k-points, spin-polarised): 15 s (bands at 19 k-points) and 22 s (bands at 121 k-points) on 16 vCPUs (AMD EPYC).", "Together these used 47 vCPU-minutes."]}}